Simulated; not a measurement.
{"series": "Crystals of Al with 2 ligands bound by 1 Cl, 1 ligand bound by 2 N", "what_changes": "the ligands, or the crystal's form", "about": "These values are gathered from the members' own records, and the series may have further members that aren't given here. A pair of members is compared in the methods that have both. The methods disagree on it if two put it in opposite orders, each by more than any stated margin, and it's otherwise too close to tell if one is within that margin. Signs are counted likewise. A percentage is null where the mean size is within the margin. Agreement between methods doesn't show that they're right.", "quantities": [{"quantity": "the static energy of sublimation, in kJ/mol", "methods_and_checks": ["Plane-wave PAW DFT in VASP 6.6.1, at 520 eV, without spin–orbit coupling. rev-vdW-DF2 relaxed the crystal, with its cell and in its starting symmetry unless a mode at Γ proved clearly unstable, and the free molecule. r²SCAN-D4, r²SCAN+rVV10 and, in all but the dearest crystals, PBE0-D4 are single points on those structures. The compound is taken to stay this crystal and to evaporate whole: melting, other crystal forms, the loss of a ligand and decomposition weren't calculated, so a value doesn't show that it can be sublimed. In a check against measurements, rev-vdW-DF2 met our marks for enthalpies and temperatures, but missed our mark for changes between like compounds. They're mostly halides, carbonyls, cyclopentadienyls and β-diketonates, with no amide or alkoxide. Some vibrations, single points and gases' shapes were redone after its first scores. On 69 measured crystals the enthalpy's mean error was 13% in rev-vdW-DF2, 13% in r²SCAN-D4, 19% in r²SCAN+rVV10 and 11% in PBE0-D4, with biases of +8%, +3%, +17% and +3%. Part of that is the measurements', as two of one compound differ by 13% on average, in the 39 that have several. In rev-vdW-DF2 the change between 92 like pairs was off by 14 kJ/mol (81% of its mean size), with the right sign in 40 of the 53 changes of 10 kJ/mol or more. On 29, the kelvins at which a measured pressure is reached were off by 8%, 12%, 8% and 12%, in that order of methods, and the pressures by a mean 1.0, 1.6, 1.0 and 1.7 powers of ten. For the 16 metal-organics, hypothetical packings included, log10 of the calculated pressure over the measured one averaged +1.2, +1.9, +0.1 and +2.4, and 9 M(acac)3's entropies of sublimation were 12 to 20% too high, which r²SCAN+rVV10's high enthalpies offset. Hypothetical packings were off by 24% in 25 enthalpies and 15% in 6 temperatures, in rev-vdW-DF2. The worst temperature, ZrBr4's, was off by -44%."], "members": [{"member": "Al(C8H19N2)Cl2 (C8H19N2 is CN(C)CC[N-]C(C)(C)C) in P2_1, COD 7047036", "rev-vdW-DF2": 114.0, "r²SCAN-D4": 102.5, "r²SCAN+rVV10": 115.0, "PBE0-D4": 101.9}, {"member": "Al(C19H36N3)Cl2 (C19H36N3 is CC(C)N(C(=NC1CCCCC1)[N-]C1CCCCC1)C(C)C) in C2/c, COD 7022186", "rev-vdW-DF2": 158.6, "r²SCAN-D4": 139.5, "r²SCAN+rVV10": 161.1, "PBE0-D4": 134.4}], "agreement": {"margin": 2.0, "all methods": {"on_each_member's_sign": {"agree": 2, "disagree": 0}, "on_each_pair's_order": {"agree": 1, "disagree": 0}}, "r²SCAN-D4 against rev-vdW-DF2": {"on_each_member's_sign": {"agree": 2, "disagree": 0}, "on_each_pair's_order": {"agree": 1, "disagree": 0}, "mean_difference": -15.3, "mean_absolute_difference_as_percent_of_the_mean_size": 11.2, "mean_absolute_difference_in_changes_between_members_as_percent_of_their_mean_size": 17.0}, "r²SCAN+rVV10 against rev-vdW-DF2": {"on_each_member's_sign": {"agree": 2, "disagree": 0}, "on_each_pair's_order": {"agree": 1, "disagree": 0}, "mean_difference": 1.75, "mean_absolute_difference_as_percent_of_the_mean_size": 1.3, "mean_absolute_difference_in_changes_between_members_as_percent_of_their_mean_size": 3.4}, "PBE0-D4 against rev-vdW-DF2": {"on_each_member's_sign": {"agree": 2, "disagree": 0}, "on_each_pair's_order": {"agree": 1, "disagree": 0}, "mean_difference": -18.1, "mean_absolute_difference_as_percent_of_the_mean_size": 13.3, "mean_absolute_difference_in_changes_between_members_as_percent_of_their_mean_size": 27.1}}}]}